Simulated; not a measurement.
{"material": "amorphous Al₆₁Hf₁₈Si₁₄Zr₇ oxide", "family": "amorphous high-κ oxides", "design": {"base": "Al", "second": "Si", "second_percent": 14, "third": "Hf", "third_percent": 18, "fourth": "Zr", "fourth_percent": 7, "nitrogen": 0}, "nominal_atomic_percent": {"Al": 22.63, "Hf": 6.68, "O": 62.89, "Si": 5.19, "Zr": 2.6}, "method": "One cell of this glass, which learned potentials quenched from the melt and DFT then relaxed. One cell's values scatter about the glass's. Springs kept the hot anions from pairing. So fast a quench leaves more disorder than a real glass has, and the composition may really crystallise or unmix. VASP then calculated the cells in r²SCAN+rVV10 at one k-point, without spin. A learned potential proposes how the ions follow a strain or a field, and directions in which it slides are pinned. That can leave one cell's modulus a fifth too high. The moduli are Voigt's averages, an upper bound. Neighbours are counted within 1.32 times the cation's usual distance to its three nearest anions, and their means are over the cations. The mean bond length averages each kind of bond's median. The formation energy is from the elements' crystals and molecules, with no correction. The electrons' responses are plain r²SCAN's. The spectrum is of independent electrons on a finer mesh, with the empty bands raised by HSE06's shift. Tauc's line is fitted where α is 30,000 to 200,000 per cm, and no gap is given where it ends well below the cells' lowest transitions. The index is at 633 nm, from ε∞ in a finite field, with that spectrum's dispersion.", "check_against_measurements": {"summary": "Against measurements on dense films and bulk glasses of oxides and oxynitrides, this method's mean error, and its root-mean-square error in a change, were: density 1% low and 5% (45 cases); Young's modulus 18% low and 21% (29 cases); index 1% high and 3% (34 cases); dielectric constant κ 3% low and 37% (76 cases); Tauc gap 13% low and 23% (31 cases, and 1 with no value). Over amorphous materials of all sorts, they were 1% high and 2% for 50 bond lengths, and 1% high and 13% for 53 coordination numbers. No formation energy or thermal conductivity was compared.", "properties": {"density": {"bar": "met", "least_change_taken_as_resolved": "12%"}, "Young's modulus": {"bar": "missed, with an error in a change of 21% (23% among films), against a bar of 11% and 64% for predicting no change", "least_change_taken_as_resolved": "26%"}, "refractive index": {"bar": "missed, with an error in a change of 4.1% among films, against a bar of 3.5% and 19% for predicting no change", "least_change_taken_as_resolved": "7%"}, "dielectric constant κ": {"bar": "missed, with an error in a change of 37% (45% among films), against a bar of 15% and 90% for predicting no change", "least_change_taken_as_resolved": "57%"}, "Tauc gap": {"bar": "missed, with an error in a change of 23%, against a bar of 9% and 39% for predicting no change", "least_change_taken_as_resolved": "26%"}, "mean bond length": {"bar": "missed, with an error in a change of 2.7% among films, against a bar of 2% and 22% for predicting no change", "least_change_taken_as_resolved": "4%"}, "mean coordination number": {"bar": "missed, with an error in a change of 13% (15% among films), against a bar of 10% and 69% for predicting no change", "least_change_taken_as_resolved": "17%"}}}, "atoms_in_the_cell": {"Al": 22, "Hf": 7, "O": 61, "Si": 5, "Zr": 2}, "density_g_per_cm3": 4.865, "youngs_modulus_gpa": 158.802, "mean_coordination": 5.028, "mean_bond_length_angstrom": 1.891, "formation_energy_ev_per_atom": -3.323, "bulk_modulus_gpa": 132.587, "shear_modulus_gpa": 61.06, "failures": [], "structure_from_the_learned_potential": {"cubic_cell_side_angstrom": 10.244, "positions_angstrom": {"Al": [[6.211, 5.861, 3.661], [0.228, 3.945, 6.348], [4.387, 2.402, 0.186], [7.426, 7.72, 1.927], [3.338, 0.589, 5.69], [9.23, 2.535, 1.743], [3.27, 4.715, 1.574], [0.537, 6.129, 0.753], [6.459, 4.139, 1.588], [1.792, 9.313, 3.544], [7.643, 5.485, 6.57], [4.606, 7.437, 0.856], [6.474, 8.764, 9.748], [2.81, 9.913, 0.738], [0.466, 9.502, 6.311], [10.071, 9.168, 1.056], [2.233, 4.42, 9.08], [6.162, 0.792, 1.561], [4.196, 3.379, 3.924], [6.357, 0.953, 8.497], [5.123, 8.545, 6.84], [5.994, 0.639, 5.075]], "Hf": [[1.769, 1.534, 8.238], [3.018, 5.762, 6.459], [9.101, 7.402, 8.81], [2.202, 8.191, 8.523], [8.899, 3.805, 9.097], [5.762, 5.168, 9.025], [4.926, 2.971, 6.842]], "O": [[9.728, 0.16, 10.156], [1.366, 9.683, 1.87], [7.63, 6.196, 8.228], [6.232, 1.396, 6.71], [6.603, 0.242, 10.163], [3.786, 6.385, 2.066], [2.726, 2.703, 9.688], [7.986, 7.895, 0.182], [5.512, 4.271, 3.174], [5.572, 9.439, 8.27], [1.086, 2.6, 5.606], [7.194, 4.23, 10.1], [8.177, 3.835, 2.488], [3.239, 8.273, 0.168], [4.619, 1.887, 4.835], [0.365, 8.204, 7.578], [8.882, 8.925, 2.381], [6.203, 4.532, 7.148], [3.283, 1.796, 7.022], [1.93, 5.088, 0.511], [2.062, 6.181, 8.43], [10.039, 0.394, 5.015], [0.786, 8.422, 4.722], [4.835, 6.627, 4.465], [4.13, 0.757, 1.009], [2.156, 9.888, 6.739], [5.87, 8.545, 1.384], [5.282, 2.361, 8.853], [4.612, 4.432, 0.426], [8.071, 1.246, 1.809], [5.452, 7.045, 9.588], [9.689, 5.593, 9.718], [9.715, 4.375, 4.579], [0.48, 7.808, 0.041], [1.07, 5.478, 6.162], [2.109, 10.181, 9.383], [3.83, 4.56, 8.039], [7.916, 2.265, 4.582], [6.677, 6.017, 1.897], [2.191, 0.694, 4.237], [7.227, 7.453, 3.754], [2.958, 3.517, 2.741], [7.587, 9.587, 5.277], [0.017, 1.898, 3.06], [3.646, 7.611, 7.1], [3.33, 8.581, 3.306], [8.102, 1.733, 8.649], [10.211, 0.633, 7.616], [0.174, 6.336, 2.452], [5.787, 2.494, 1.351], [8.216, 9.282, 8.3], [8.881, 4.233, 7.045], [4.714, 9.718, 5.597], [8.787, 6.996, 5.749], [6.336, 0.346, 3.329], [0.912, 3.519, 8.085], [3.884, 4.208, 5.488], [6.403, 7.455, 6.306], [7.296, 4.956, 4.819], [9.926, 2.999, 0.278], [2.372, 6.312, 4.349]], "Si": [[8.251, 3.774, 4.148], [3.586, 7.037, 3.583], [0.785, 1.577, 4.445], [9.032, 0.39, 8.74], [7.527, 7.97, 5.272]], "Zr": [[8.418, 0.412, 3.572], [0.274, 6.401, 4.415]]}}, "structure_relaxed_by_dft": {"cubic_cell_side_angstrom": 10.235, "positions_angstrom": {"Al": [[6.21, 5.85, 3.659], [0.227, 3.946, 6.343], [4.383, 2.403, 0.179], [7.424, 7.711, 1.927], [3.333, 0.59, 5.69], [9.237, 2.526, 1.729], [3.267, 4.717, 1.57], [0.536, 6.12, 0.751], [6.464, 4.132, 1.587], [1.785, 9.306, 3.541], [7.631, 5.483, 6.565], [4.609, 7.445, 0.852], [6.494, 8.768, 9.723], [2.798, 9.911, 0.737], [0.456, 9.496, 6.307], [10.056, 9.146, 1.053], [2.227, 4.422, 9.068], [6.14, 0.789, 1.557], [4.191, 3.374, 3.919], [6.348, 0.96, 8.486], [5.114, 8.539, 6.842], [5.991, 0.631, 5.072]], "Hf": [[1.755, 1.54, 8.224], [3.022, 5.764, 6.452], [9.097, 7.382, 8.8], [2.196, 8.194, 8.518], [8.882, 3.795, 9.081], [5.752, 5.161, 9.015], [4.924, 2.966, 6.825]], "O": [[9.713, 0.152, 10.152], [1.356, 9.664, 1.866], [7.62, 6.177, 8.233], [6.234, 1.391, 6.702], [6.604, 0.255, 10.152], [3.798, 6.382, 2.067], [2.725, 2.705, 9.669], [7.991, 7.884, 0.185], [5.514, 4.26, 3.176], [5.554, 9.442, 8.266], [1.081, 2.586, 5.627], [7.189, 4.22, 10.093], [8.179, 3.823, 2.481], [3.232, 8.268, 0.169], [4.615, 1.885, 4.832], [0.354, 8.2, 7.571], [8.873, 8.905, 2.382], [6.2, 4.528, 7.139], [3.286, 1.79, 7.024], [1.931, 5.089, 0.509], [2.059, 6.178, 8.416], [10.028, 0.396, 5.01], [0.782, 8.419, 4.727], [4.834, 6.613, 4.473], [4.127, 0.756, 1.003], [2.146, 9.884, 6.736], [5.875, 8.546, 1.382], [5.279, 2.374, 8.837], [4.604, 4.43, 0.42], [8.067, 1.246, 1.808], [5.457, 7.046, 9.579], [9.681, 5.582, 9.712], [9.722, 4.362, 4.571], [0.485, 7.797, 0.03], [1.071, 5.474, 6.157], [2.102, 10.179, 9.374], [3.827, 4.561, 8.026], [7.912, 2.261, 4.584], [6.683, 6.005, 1.899], [2.19, 0.694, 4.237], [7.21, 7.449, 3.756], [2.952, 3.516, 2.738], [7.579, 9.583, 5.276], [0.024, 1.901, 3.055], [3.64, 7.611, 7.092], [3.329, 8.583, 3.309], [8.094, 1.738, 8.632], [10.192, 0.62, 7.61], [0.182, 6.343, 2.45], [5.782, 2.494, 1.344], [8.183, 9.264, 8.309], [8.872, 4.236, 7.036], [4.708, 9.708, 5.599], [8.774, 6.983, 5.755], [6.331, 0.347, 3.326], [0.905, 3.526, 8.076], [3.876, 4.201, 5.479], [6.396, 7.448, 6.315], [7.301, 4.958, 4.812], [9.929, 2.979, 0.255], [2.372, 6.315, 4.347]], "Si": [[8.251, 3.768, 4.142], [3.591, 7.037, 3.582], [0.786, 1.579, 4.443], [9.014, 0.384, 8.737], [7.518, 7.964, 5.273]], "Zr": [[8.412, 0.412, 3.564], [0.278, 6.394, 4.419]]}}, "run_times": ["melt and quench on the learned potential PET-MAD-S 1.6, 6 runs (97 to 102 atoms): 2,892 to 3,184 s each on 4 vCPUs (Intel Xeon).", "r²SCAN+rVV10 relaxation in VASP, 6 runs (97 to 102 atoms): 202 to 645 s each on 16 vCPUs (AMD EPYC, Intel Xeon).", "r²SCAN response to a field in VASP, 4 runs (97 to 102 atoms): 806 to 1,611 s each on 16 vCPUs (AMD EPYC).", "r²SCAN+rVV10 force constants in VASP, 4 runs (97 to 102 atoms): 465 to 637 s each on 16 vCPUs (AMD EPYC).", "r²SCAN+rVV10 elastic constants in VASP, 6 runs (97 to 102 atoms): 567 to 1,081 s each on 16 vCPUs (AMD EPYC, Intel Xeon).", "HSE06 levels in VASP, 4 runs (97 to 102 atoms): 89 to 196 s each on 16 vCPUs (AMD EPYC, Intel Xeon).", "r²SCAN optical spectrum in VASP, 4 runs (97 to 102 atoms): 365 to 687 s each on 16 vCPUs (AMD EPYC, Intel Xeon)."]}